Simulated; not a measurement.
{"formula": "Cs7Au5O2", "space_group": "Immm", "property": "orbital make-up of the electronic states", "method": {"name": "r²SCAN, with Löwdin's projections of the states", "program": "our DFT code", "known_error": "In our tests on 61 crystals, our DFT code and VASP agreed within 0.05 eV on a centre and 1 point on a share nine times in ten, but another choice of orbitals often changes a share by 10 to 60% of itself, and typically moves a centre by 0.1 eV, or by 0.3 for an early metal's d and 0.7 for a metal's p."}, "notes": ["Our DFT code projects the states on free atoms' orbitals, made orthogonal by Löwdin's method, and our own script averages over energy, so counts and shares are approximate.", "A shell's centre is the mean energy of the middle 80% of its filled states, over all its element's atoms, and its marks are the means around their 10% and 90% points. Its count includes its share of the bonds, so a formally empty shell has one too.", "What a shell has below the lowest energy that is counted, as in the 2s bands of N, O and F, is left out, so its count can be short.", "Energies are from the valence-band top, and states are counted down to −12 eV, or −17 for Cs 5p. A shell may have gaps between its marks, so its centre is a mean and needn't be a level. Weight in a distant band can pull a mark far out, and the centre too.", "The shares of the highest filled and the lowest empty state are means over any states that are degenerate with them. Those within 0.3 eV can differ, since a flatter band nearby can outweigh that state.", "The empty d shell of Cs isn't projected on, so the other atoms' shares take in part of that weight.", "These states are calculated without spin–orbit coupling, which would split Au 5d and Cs 5p.", "The remaining notes are on the crystal's structure and ground state.", "In an intermetallic compound, boride, carbide or silicide of a transition metal, the gap in r²SCAN can be too wide as well as too narrow.", "With spin–orbit coupling a gap in r²SCAN is usually too narrow, so it needn't be nearer the real one than the gap without."], "caution": "Some of these results are doubtful; see the notes after them.", "values": {"filled_shells": {"Cs 5p": {"electrons_per_atom": 5.9, "centre_eV": -9.12, "lower_mark_eV": -9.6, "upper_mark_eV": -8.6}, "Au 5d": {"electrons_per_atom": 9.8, "centre_eV": -2.93, "lower_mark_eV": -3.4, "upper_mark_eV": -2.7}, "O 2p": {"electrons_per_atom": 5.3, "centre_eV": -1.75, "lower_mark_eV": -4.7, "upper_mark_eV": -0.2}}, "shares_within_0.3_eV_of_the_valence_band_top_percent": {"O 2p": 70, "Au 5d": 23, "the rest": 6}, "shares_within_0.3_eV_of_the_conduction_band_bottom_percent": {"O 2p": 2, "Au 5d": 1, "the rest": 98}, "shares_of_the_highest_filled_state_percent": {"O 2p": 75, "Au 5d": 20, "the rest": 4}, "shares_of_the_lowest_empty_state_percent": {"the rest": 100}}, "structure": {"cell": {"a": 6.03, "b": 9.663, "c": 17.235}, "sites": [["Cs", "2a", 0, 0, 0], ["Cs", "4h", 0, 0.2093, 0.5], ["Cs", "8l", 0, 0.2801, 0.1687], ["Au", "2d", 0.5, 0, 0.5], ["Au", "4i", 0, 0, 0.3133], ["Au", "4j", 0.5, 0, 0.1467], ["O", "4g", 0, 0.2918, 0]], "relaxed_in": "r²SCAN", "starting_structure": "a measured one from the Crystallography Open Database"}, "ground_state": {"method": "r²SCAN", "program": "our DFT code", "energy_above_hull_meV_per_atom": 0, "magnetic_order": "none"}, "notes_on_the_results": {"notes": ["The highest energy at which Cs 5p holds most of the states is −8.39 eV, and the next band begins 3.30 eV above that.", "The rest of the states lies in shells that aren't named, such as most elements' outer s, or in no orbital, as between the atoms. At the conduction-band bottom it is so large that the named shells are a poor description. Most metals' empty p shells aren't projected on, so their neighbours' counts and shares take in part of that weight."]}, "run_times": {"this_property": ["Our DFT code, r²SCAN single point with density of states (14 atoms, 5×5×5 k-mesh, 10×10×10 k-mesh for the density of states): 52 s on 16 vCPUs (AMD EPYC)."]}}